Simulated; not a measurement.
{"material": "amorphous Si₃₆Mg₂₅La₂₄Al₁₅ oxynitride with 8% N", "family": "silicate glasses and oxynitrides", "design": {"base": "Si", "second": "Al", "second_percent": 15, "third": "La", "third_percent": 24, "fourth": "Mg", "fourth_percent": 25, "nitrogen": 8}, "nominal_atomic_percent": {"Al": 6.01, "La": 9.62, "Mg": 10.02, "N": 4.79, "O": 55.13, "Si": 14.43}, "method": "The learned potential PET-MAD-S 1.6 cooled 6 melts of about 100 atoms (starting temperature 3500 to 4300 K) at 78 to 94 K/ps, with its pressure corrected to DFT's, to 45% of their starting temperature, and then to 300 K in a few ps. r²SCAN+rVV10 then relaxed each glass's atoms and volume at 0 K. Springs kept the hot anions from pairing. So fast a quench leaves more disorder than a real glass has, and the composition may really crystallise or unmix. VASP then calculated the cells in r²SCAN+rVV10 at one k-point, without spin. A cell counts as relaxed if no force is over 0.15 eV/Å. A learned potential proposes how the ions follow a strain or a field, and directions in which it slides are pinned. That can leave one cell's modulus a fifth too high. The moduli are Voigt's averages, an upper bound. Neighbours are counted within 1.32 times the cation's usual distance to its three nearest anions, and their means are over the cations. The mean bond length averages each kind of bond's median. The formation energy is from the elements' crystals and molecules, whose runs had their own cutoff and k-meshes, with no correction. ε∞ and the Born charges are plain r²SCAN's. The spectrum is VASP's r²SCAN+U, with a U of 3 eV on La's 4f shell, in Dudarev's form. It is of independent electrons on a 2×2×2 mesh, with the empty bands raised by HSE06's shift from r²SCAN+U's levels. Tauc's line is fitted where α is 30,000 to 200,000 per cm, and no gap is given where it ends well below the cells' lowest transitions. The index is at 633 nm, from ε∞ in a finite field, with that spectrum's dispersion.", "check_against_measurements": {"summary": "Against measurements on dense films and bulk glasses of oxides and oxynitrides, this method's mean error, and its root-mean-square error in a change, were: density 1% low and 5% (45 cases); Young's modulus 18% low and 21% (29 cases); index 1% high and 3% (34 cases); dielectric constant κ 3% low and 37% (76 cases); Tauc gap 13% low and 23% (31 cases, and 1 with no value). Over amorphous materials of all sorts, they were 1% high and 2% for 50 bond lengths, and 1% high and 13% for 53 coordination numbers. No formation energy or thermal conductivity was compared. Those cases had no U on La, so the Tauc gap and the index with it haven't been compared with measurements.", "properties": {"density": {"bar": "met", "least_change_taken_as_resolved": "12%"}, "Young's modulus": {"bar": "missed, with an error in a change of 21% (23% among films), against a bar of 11% and 64% for predicting no change", "least_change_taken_as_resolved": "26%"}, "refractive index": {"bar": "missed, with an error in a change of 4.1% among films, against a bar of 3.5% and 19% for predicting no change", "least_change_taken_as_resolved": "7%"}, "dielectric constant κ": {"bar": "missed, with an error in a change of 37% (45% among films), against a bar of 15% and 90% for predicting no change", "least_change_taken_as_resolved": "45%"}, "Tauc gap": {"bar": "missed, with an error in a change of 23%, against a bar of 9% and 39% for predicting no change", "least_change_taken_as_resolved": "26%"}, "mean bond length": {"bar": "missed, with an error in a change of 2.7% among films, against a bar of 2% and 22% for predicting no change", "least_change_taken_as_resolved": "4%"}, "mean coordination number": {"bar": "missed, with an error in a change of 13% (15% among films), against a bar of 10% and 69% for predicting no change", "least_change_taken_as_resolved": "17%"}}}, "density_g_per_cm3": {"mean": 3.925, "standard_error": 0.038, "cells": 6}, "youngs_modulus_gpa": {"mean": 94.127, "standard_error": 3.338, "cells": 6}, "refractive_index": {"mean": 1.776, "standard_error": 0.005, "cells": 4}, "static_dielectric_constant": {"mean": 12.046, "standard_error": 0.313, "cells": 4}, "tauc_gap_ev": {"mean": 5.348, "standard_error": 0.067, "cells": 4}, "mean_coordination": {"mean": 4.962, "standard_error": 0.04, "cells": 6}, "mean_bond_length_angstrom": {"mean": 2.05, "standard_error": 0.01, "cells": 6}, "formation_energy_ev_per_atom": {"mean": -3.064, "standard_error": 0.009, "cells": 6}, "reuss_lower_bound_on_youngs_modulus_gpa": 86.208, "neighbours": {"Al": {"N": {"number": 0.389, "median_distance_angstrom": 1.846}, "O": {"number": 3.833, "median_distance_angstrom": 1.775}}, "La": {"N": {"number": 0.526, "median_distance_angstrom": 2.616}, "O": {"number": 6.491, "median_distance_angstrom": 2.499}}, "Mg": {"N": {"number": 0.3, "median_distance_angstrom": 2.161}, "O": {"number": 4.55, "median_distance_angstrom": 2.038}}, "N": {"Al": {"number": 0.483, "median_distance_angstrom": 1.846}, "La": {"number": 1.034, "median_distance_angstrom": 2.616}, "Mg": {"number": 0.621, "median_distance_angstrom": 2.161}, "Si": {"number": 1.621, "median_distance_angstrom": 1.7}}, "O": {"Al": {"number": 0.418, "median_distance_angstrom": 1.775}, "La": {"number": 1.121, "median_distance_angstrom": 2.499}, "Mg": {"number": 0.827, "median_distance_angstrom": 2.038}, "Si": {"number": 0.912, "median_distance_angstrom": 1.636}}, "Si": {"N": {"number": 0.54, "median_distance_angstrom": 1.7}, "O": {"number": 3.46, "median_distance_angstrom": 1.636}}}, "spectrum": {"note": "Near and below the gap it includes the defect states that so fast a quench leaves.", "photon_energy_ev": [4.3, 4.8, 5.3, 5.8, 6.3, 6.8, 7.3, 7.8, 8.3], "epsilon_2": [0.001, 0.006, 0.081, 0.131, 0.359, 0.769, 1.263, 1.915, 2.601]}, "notes_on_the_results": {"remarks": ["HSE06's highest filled and lowest empty levels at Γ, which may be a defect's, lie 4.78, 4.96, 4.24, 4.74 eV apart in the cells. It puts the six levels on each side of the gap 1.04 eV further apart, on average, than r²SCAN+U does.", "Tauc's line is fitted to the cells' mean r²SCAN+U spectrum of independent electrons, raised by that much, where α is 30,000 to 200,000 cm⁻¹. α first reaches 10,000 cm⁻¹ at 5.25 eV and 100,000 cm⁻¹ at 6.65 eV.", "The cells' own indices are 1.774, 1.790, 1.764, 1.778, and those cells' mean density is 3.955 g/cm³."]}, "run_times": ["melt and quench on the learned potential PET-MAD-S 1.6 (with VASP's single points, to correct its pressure), 6 runs (97 to 102 atoms): 5,806 to 7,554 s each on 4 vCPUs (AMD EPYC).", "r²SCAN+rVV10 relaxation in VASP, 6 runs (97 to 102 atoms): 272 to 1,803 s each on 16 vCPUs (AMD EPYC, Intel Xeon).", "r²SCAN response to a field in VASP, 4 runs (100 to 102 atoms): 1,334 to 2,084 s each on 16 vCPUs (AMD EPYC, Intel Xeon).", "r²SCAN+rVV10 force constants in VASP, 4 runs (100 to 102 atoms): 662 to 1,043 s each on 16 vCPUs (AMD EPYC, Intel Xeon).", "r²SCAN+rVV10 elastic constants in VASP, 6 runs (97 to 102 atoms): 820 to 1,444 s each on 16 vCPUs (AMD EPYC, Intel Xeon).", "HSE06 levels in VASP, 4 runs (100 to 102 atoms): 109 to 336 s each on 16 vCPUs (AMD EPYC, Intel Xeon).", "r²SCAN+U levels in VASP, 4 runs (100 to 102 atoms): 173 to 259 s each on 4 vCPUs (AMD EPYC, Intel Xeon).", "r²SCAN+U optical spectrum in VASP, 4 runs (100 to 102 atoms): 618 to 819 s each on 16 vCPUs (AMD EPYC)."]}